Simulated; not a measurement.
{"formula": "CoNi", "space_group": "P4/mmm", "property": "Raman spectrum", "method": {"name": "harmonic modes at Γ, from force constants by displacements in r²SCAN", "program": "The DFT code, with our own scripts for the modes and their symmetries", "known_error": "In our tests on 8 metals, half of 23 measured Raman lines were met within 2.1%, but three were 13 to 15% off."}, "notes": ["Scattering by magnons is left out.", "The k-points can move a metal's low modes far: in our tests a denser mesh raised one by half in one metal, and made a large imaginary one real in another.", "The remaining notes are on the crystal's structure and ground state.", "r²SCAN puts the magnetic metals Cr, Fe and Co too low in energy beside many of their compounds, so one that has been made can seem unstable, most of all where that element is among its competing phases.", "r²SCAN can give a metal moments that are too large, or that the real one lacks, and can choose the wrong order."], "values": {"lines_allowed_by_symmetry": 0, "strongest_line_cm-1": null, "strongest_line_percent_of_area": null, "strongest_line_efficiency_1e-9_per_cm_per_sr": 0, "total_efficiency_1e-9_per_cm_per_sr": 0, "lines": [], "optical_modes_by_where_symmetry_allows_them": {"infrared": "A2u + Eu"}}, "structure": {"cell": {"a": 2.43, "c": 3.602}, "sites": [["Co", "1a", 0, 0, 0], ["Ni", "1d", 0.5, 0.5, 0.5]], "relaxed_in": "r²SCAN", "starting_structure": "a calculated one from the Alexandria database"}, "ground_state": {"method": "r²SCAN", "program": "dft", "energy_above_hull_meV_per_atom": 12, "magnetic_order": "ferromagnetic"}, "notes_on_the_results": {"notes": ["There is no first-order Raman line. Weaker scattering by pairs of phonons isn't calculated.", "A separate calculation of its harmonic spectrum, by frozen waves, found no imaginary mode at its own wavevectors.", "The remaining notes are on the crystal's structure and ground state.", "The crystal lies 12 meV per atom above another structure of this formula, one from our own calculations in space group Pmma."]}, "run_times": {"this_property": ["r²SCAN finite-difference Γ-point phonons with their ground state (2 atoms, 9,386 k-points, spin-polarised): 35 s on 16 vCPUs (AMD EPYC)."]}}